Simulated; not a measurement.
{"formula": "ScPd7", "space_group": "Fm-3m", "property": "optical response and colour of a metal", "method": {"name": "r²SCAN", "program": "dft", "known_error": "In our tests on 21 metals, its reflectance near 633 nm missed the measured one by 4 percentage points in the median, but by 19 to 28 in copper, TiN and AuAl₂, and in an earlier test by 38 in VN."}, "notes": ["The spectrum is that of independent particles, without local fields or spin–orbit coupling. The free electrons' damping isn't calculated, but taken as 0.1 eV. The transitions between bands are smeared by 0.1 eV, and their lifetimes, which would smooth peaks and dips, are left out.", "A reflectance is a flat surface's at normal incidence, and the colour is that of its mirror reflection in daylight. They and ε are means over polarisations. The film is free-standing and has that mean ε, and the sunlight is AM1.5G. The sphere is far smaller than the wavelength, and a value for a range is a mean over photon energy. The dip is the lowest clear local minimum from 390 to 750 nm, and its place is only rough.", "The lowest plasmon is taken as the first energy at which ε₁ rises through zero with an ε₂ under 2, or under 5 if that zero is sharp. The strongest peak of energy loss can lie far higher. Over 8 eV ε₁ often grazes zero, so the plasmon can be many eV wide, and another zero could have counted. Its energy hasn't been tested against measurement."], "structure": {"cell": {"a": 7.875}, "sites": [["Sc", "4a", 0, 0, 0], ["Pd", "4b", 0.5, 0.5, 0.5], ["Pd", "24d", 0, 0.25, 0.25]], "relaxed_in": "r²SCAN", "starting_structure": "a calculated one from the Open Quantum Materials Database"}, "values": {"unscreened_plasma_energy_of_free_electrons_eV": 5.0, "lowest_plasmon_eV": 8.35, "interband_onset_eV": null, "reflectance_percent": {"450 nm": 57, "550 nm": 56, "633 nm": 59, "650 nm": 60}, "permittivity_at_633_nm": {"ε1": -6.3, "ε2": 16}, "dip_in_reflectance": {"wavelength_nm": 530, "reflectance_percent": 55}, "interband_ε2": {"0.5 eV": 103, "0.75 eV": 73, "1 eV": 50, "1.25 eV": 27, "1.5 eV": 20, "2 eV": 16, "3 eV": 10, "5 eV": 8.4}, "plasmonic_quality_−ε1/ε2_at_633_nm": 0.39, "colour_CIELAB": {"L*": 80, "a*": 1, "b*": 1, "C*": 1}, "sunlight_absorbed_by_an_opaque_piece_percent": 33, "daylight_through_a_10_nm_film_percent": 26, "absorption_of_a_small_sphere_in_water_um2_per_um3": {"400 to 700 nm": 19, "700 to 1350 nm": 4.2}, "mean_interband_ε2_from_800_to_2500_nm": 51}, "ground_state": {"method": "r²SCAN", "program": "dft", "energy_above_hull_meV_per_atom": 12, "magnetic_order": "none"}, "notes_on_the_results": {"notes": ["The mean ε₁ first rises through zero at 3.44 eV, but with an ε₂ of 11 that is too damped to count as a plasmon. The lowest zero that is sharp, or has little loss, is the plasmon at 8.35 eV.", "Up to 8 eV, the mean ε₂ of the transitions between bands has a local peak of 13 at 3.6 eV. It is already over 1 at 0.3 eV, the lowest energy that is looked at, so no onset is given. A clear window, in which it stays under 1 just above the plasmon, is looked for only where the plasmon lies under 5 eV.", "The absorption of a small sphere of it in water has no strong, clear peak between 0.5 and 5 eV, but rises to 63 μm² per μm³ by 5 eV. The sphere's plasmon needs ε₁ near −3.5 and a small ε₂."]}, "run_times": {"this_property": ["r²SCAN single point with independent-particle optics (8 atoms, 8×8×8 k-mesh, 148 bands, k·p interpolation between the k-points): 73 s on 4 vCPUs (AMD EPYC)."]}}